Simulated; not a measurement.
{"formula": "Hf2Zn3Ga", "space_group": "Fmmm", "property": "Bader charges", "method": {"name": "r²SCAN, with Bader's analysis of the density", "program": "our DFT code", "known_error": "In our tests on over 100 crystals, our DFT code's and VASP's mean charges of an element differed by 0.01 e in the median, and by about 0.3 e at most, in perchlorates, where our DFT code's match a calculation with all the electrons."}, "notes": ["A Bader charge is not an oxidation state: in a salt it's usually smaller, and in an alloy it also counts how the atoms share the space.", "Our own script averages the atoms' charges, and gives any maximum of the density on a bond between two like atoms of a non-metal or metalloid to those atoms.", "Electrons between the atoms, as in an electride, count as an atom's unless the density has a maximum there.", "The values leave out spin–orbit coupling."], "values": {"mean_charges_e": {"Hf": 1.34, "Zn": -0.61, "Ga": -0.85}, "mean_basin_volumes_Å3": {"Hf": 15.5, "Zn": 16.5, "Ga": 18.8}}, "structure": {"cell": {"a": 6.316, "b": 8.518, "c": 14.743}, "sites": [["Hf", "8f", 0.25, 0.25, 0.25], ["Hf", "8g", 0.2484, 0, 0], ["Zn", "8i", 0, 0, 0.1657], ["Zn", "16m", 0, 0.2487, 0.0827], ["Ga", "8i", 0, 0, 0.3337]], "relaxed_in": "r²SCAN", "starting_structure": "a calculated one from the Alexandria database"}, "ground_state": {"method": "r²SCAN", "program": "our DFT code", "energy_above_hull_meV_per_atom": 0, "magnetic_order": "none"}, "run_times": {"this_property": ["Our DFT code, r²SCAN single point with Bader charges (12 atoms, 504 k-points): 23 s on 16 vCPUs (AMD EPYC)."]}}